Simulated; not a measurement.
{"formula": "NiRu2Ir3", "space_group": "P2_1/m", "property": "optical response and colour of a metal", "method": {"name": "r²SCAN", "program": "dft", "known_error": "In our tests on 21 metals, its reflectance near 633 nm missed the measured one by 4 percentage points in the median, but by 19 to 28 in copper, TiN and AuAl₂, and in an earlier test by 38 in VN."}, "notes": ["The spectrum is that of independent particles, without local fields or spin–orbit coupling. The free electrons' damping isn't calculated, but taken as 0.1 eV. The transitions between bands are smeared by 0.1 eV, and their lifetimes, which would smooth peaks and dips, are left out.", "A reflectance is a flat surface's at normal incidence, and the colour is that of its mirror reflection in daylight. They and ε are means over polarisations. The film is free-standing and has that mean ε, and the sunlight is AM1.5G. The sphere is far smaller than the wavelength, and a value for a range is a mean over photon energy.", "The lowest plasmon is taken as the first energy at which ε₁ rises through zero with an ε₂ under 2, or under 5 if that zero is sharp."], "structure": {"cell": {"a": 5.342, "b": 3.761, "c": 8.023, "beta": 90.43}, "sites": [["Ni", "2e", 0.1272, 0.25, 0.2514], ["Ru", "2e", 0.1197, 0.25, 0.5825], ["Ru", "2e", 0.6235, 0.25, 0.923], ["Ir", "2e", 0.1203, 0.25, 0.9137], ["Ir", "2e", 0.623, 0.25, 0.2483], ["Ir", "2e", 0.6294, 0.25, 0.5806]], "relaxed_in": "r²SCAN", "starting_structure": "a calculated one from the Alexandria database"}, "values": {"unscreened_plasma_energy_of_free_electrons_eV": 4.9, "least_unscreened_plasma_energy_over_polarisations_eV": 4.35, "polarisation_of_plasmon_and_onset": "in the direction in which the crystal conducts best", "lowest_plasmon_eV": null, "interband_onset_eV": null, "reflectance_percent": {"450 nm": 74, "550 nm": 76, "633 nm": 77, "650 nm": 77}, "permittivity_at_633_nm": {"ε1": -28, "ε2": 44}, "interband_ε2": {"0.5 eV": 231, "0.75 eV": 161, "1 eV": 122, "1.25 eV": 82, "1.5 eV": 61, "2 eV": 42, "3 eV": 21, "5 eV": 6.1}, "plasmonic_quality_−ε1/ε2_at_633_nm": 0.64, "colour_CIELAB": {"L*": 90, "a*": 0, "b*": 2, "C*": 2}, "sunlight_absorbed_by_an_opaque_piece_percent": 21, "daylight_through_a_10_nm_film_percent": 8, "width_of_hyperbolic_range_eV": 0.0, "absorption_of_a_small_sphere_in_water_um2_per_um3": {"400 to 700 nm": 6.6, "700 to 1350 nm": 1.6}, "mean_interband_ε2_from_800_to_2500_nm": 123}, "ground_state": {"method": "r²SCAN", "program": "dft", "energy_above_hull_meV_per_atom": 45, "magnetic_order": "none"}, "notes_on_the_results": {"notes": ["The free electrons' plasma energy is 4.90 eV (5.5 along a, 4.7 along b and 4.4 perpendicular to the ab plane). The plasmon is given for light polarised in the direction in which the crystal conducts best. That polarisation's ε₁ first rises through zero at 9.16 eV, but with an ε₂ of 3.0 that is too damped to count as a plasmon. With such a loss a zero counts only if its width is under a fifth of its energy, and this one's width is more than that energy. That polarisation has no plasmon up to 24 eV.", "For light polarised in the direction in which the crystal conducts best, the ε₂ of the transitions between bands is already over 1 at 0.3 eV, the lowest energy that is looked at, so no onset is given.", "At 633 nm, depending on the polarisation, the reflectance runs from 75 to 78%, a contrast of 2 points by the unrounded values.", "The absorption of a small sphere of it in water has no strong, clear peak between 0.5 and 5 eV, but rises to 50 μm² per μm³ by 5 eV. The sphere's plasmon needs ε₁ near −3.5 and a small ε₂."]}, "run_times": {"this_property": ["r²SCAN single point with independent-particle optics (12 atoms, 360 k-points, 90-point k-mesh for the optics, 215 bands, k·p interpolation between the k-points): 41 s on 16 vCPUs (AMD EPYC)."]}}